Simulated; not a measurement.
{"formula": "AgCd2InS4", "space_group": "I-42m", "property": "surface energy and band edges", "of": {"face": "(0 0 1)", "termination": "half a plane of Cd, with 2 S at 1.46 Å beneath it as cut"}, "method": {"name": "r²SCAN+rVV10 on a slab, with HSE06 for the band edges that are marked so", "program": "dft", "known_error": "In our tests on ten faces, ionisation energies were on average 0.4 eV off in HSE06 and 0.8 in r²SCAN, and up to 1.1 and 1.7 too low (MgO), and seven faces' affinities 0.3 and 0.4 eV off on average, and up to 0.9 and 1.2; the surface energy is untested."}, "notes": ["The cut leaves half of one plane on each side, and a face that ends in a whole plane can have very different values.", "The cut breaks 11.6 Cd–S (2.53 Å) bonds per nm², for the two new faces together.", "The slab is bare and stoichiometric. A learned potential (PET-OMat) chose its cut and starting positions, from which r²SCAN+rVV10 relaxed it, with its middle held. A reconstruction may have been missed.", "The remaining notes are on the crystal's structure and ground state.", "r²SCAN+rVV10 puts Cu's and Ag's filled d levels too high, so such a compound's gap is typically 0.6 to 1.1 eV too narrow, and can close."], "caution": "Some of these results are doubtful; see the notes after them.", "values": {"surface_energy_J_per_m2": 0.69, "ionisation_energy_eV": 5.57, "electron_affinity_eV": 4.48, "ionisation_energy_hse06_eV": 5.97, "electron_affinity_hse06_eV": 4.21, "gap_at_face_eV": 1.08, "tensile_surface_stress_averaged_over_directions_N_per_m": 0.1, "outer_atoms_move_out_from_slab_middle_A": {"Cd": -1.23}}, "structure": {"cell": {"a": 5.864, "c": 11.463}, "sites": [["Ag", "2a", 0, 0, 0], ["Cd", "4d", 0, 0.5, 0.25], ["In", "2b", 0, 0, 0.5], ["S", "8i", 0.2444, 0.2444, 0.377]], "relaxed_in": "r²SCAN+rVV10", "starting_structure": "a calculated one from the Alexandria database", "slab": {"atoms": 32, "thickness_A": 22.9, "surface_cell": {"a": 5.86, "b": 5.86, "gamma": 90.0}}}, "ground_state": {"method": "r²SCAN+rVV10", "program": "dft", "energy_above_hull_meV_per_atom": 5, "magnetic_order": "none"}, "notes_on_the_results": {"notes": ["Relaxing moves Cd atoms by up to 1.2 Å, so the values are of a face that has rearranged, and may no longer end as it was cut."]}, "run_times": {"this_property": ["The learned potential PET-OMat, first guess at the structure, which DFT may not use (8 atoms): 11 s on 4 vCPUs (AMD EPYC).", "The learned potential PET-OMat, screening and relaxations of candidate slabs, 3 runs (at most 128 atoms): from 42 s (1 face) to 5.5 min (13 faces) on 16 vCPUs, summing to 6.9 min.", "r²SCAN+rVV10 single point, 6 runs (cell with vacuum): from 17 s (48 atoms, 3 k-points) to 67 s (64 atoms, 8 k-points) on 16 vCPUs (AMD EPYC), summing to 3.1 min.", "r²SCAN+rVV10 single point, 7 runs: from 12 s (8 atoms, 54 k-points) to 46 s (24 atoms, 16 k-points, cell with vacuum) on 4 vCPUs (AMD EPYC), summing to 3.1 min.", "r²SCAN+rVV10 relaxation in a fixed cell, 6 runs (cell with vacuum): from 18 s (24 atoms, 9 k-points, 4 steps) to 85 s (64 atoms, 6 k-points, 5 steps) on 16 vCPUs (AMD EPYC), summing to 3.8 min.", "r²SCAN+rVV10 single point with band energies, 3 runs (cell with vacuum): from 43 s (40 atoms, 9 k-points, bands at 13 k-points) to 3.6 min (64 atoms, 8 k-points, bands at 18 k-points) on 16 vCPUs (AMD EPYC), summing to 5.3 min.", "r²SCAN+rVV10 single point with band energies, 2 runs (8 atoms, bands at 1 k-point): 9 s (32 k-points) and 10 s (75 k-points) on 4 vCPUs (AMD EPYC).", "HSE06 single point (8 atoms, 75 k-points): 11 s on 16 vCPUs (AMD EPYC).", "HSE06 single point, 3 runs (cell with vacuum): from 2.4 min (24 atoms, 4 k-points) to 35 min (48 atoms, 3 k-points) on 16 vCPUs (AMD EPYC), summing to 42 min.", "Together these used 17 vCPU-hours.", "These runs were for 3 cuts of its faces together."]}}